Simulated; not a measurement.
{"formula": "MoO3", "space_group": "P6_3/m", "property": "point defect", "of": {"defect": "Nb on Mo's site"}, "method": {"name": "HSE06 supercell at one k-point, with the atoms held where r²SCAN left them after a search in PBEsol, and corrected for its size", "program": "VASP 6.6.1, with our DFT code for the band gap and the permittivities, and pydefect 0.10.1 for the correction"}, "notes": ["Charges from +3 to −1 were calculated, in a supercell of 72 atoms whose images lie 10.7 Å apart. There, at one mean-value k-point, away from Γ, VASP relaxed 16 defect structures with PBEsol, and then, with r²SCAN, the best at each charge that the defect held. A relaxation stops, often at its first step in the second functional, once it is predicted to gain under 4 meV more in the first or 8 meV in the second, and that gain is counted. One that runs out of steps may have up to 50 meV left. The size correction (after Kumagai and Oba) uses a static permittivity of 7.7 to 15.1 by axis.", "VASP then ran HSE06 on five of the defect's structures and on the perfect cell, with the atoms held. Those are the states that were stable in r²SCAN or might become so, with any other spin that lay lowest in PBEsol but that neither of the two could hold, and the hybrid hasn't tested any other charge. The valence-band top is the perfect cell's highest level, moved by r²SCAN's step from its k-point to the true top, and the gap of 4.3 eV is HSE06's by our DFT code.", "The remaining notes are on the crystal's structure and ground state.", "In a wide-gap oxide of Ti, V, Nb, Ta, Mo or W, the gap in r²SCAN is typically 0 to 15% below the measured edge of absorption, by our tests."], "caution": "Some of these results are doubtful; see the notes after them.", "structure": {"cell": {"a": 10.745, "c": 3.692}, "sites": [["Mo", "6h", 0.1086, 0.461, 0.25], ["O", "6h", 0.0141, 0.2818, 0.25], ["O", "6h", 0.2153, 0.7155, 0.25], ["O", "6h", 0.5013, 0.422, 0.25]], "relaxed_in": "r²SCAN", "starting_structure": "a calculated one from the Open Quantum Materials Database"}, "values": {"stable_charges": null, "transition_levels": null}, "ground_state": {"method": "r²SCAN", "program": "our DFT code", "energy_above_hull_meV_per_atom": 45, "magnetic_order": "none"}, "notes_on_the_results": {"notes": ["Its levels in HSE06 aren't settled, since not every run finished soundly.", "Counting from the valence-band top, the study from r²SCAN's energies, in the same gap, has (+2/+1) at 1.19 eV; (+1/0) at 1.65 eV; (0/−1) at 1.69 eV.", "These further numbers aren't settled. By HSE06's own states, at +2, +1, 0 and −1, (+2/+1) lies 1.23 eV above the valence-band top, and (+1/−1) lies 1.81 eV above the valence-band top.", "The remaining notes are on the crystal's structure and ground state.", "The crystal lies 45 meV per atom above another structure of this formula, one from the Materials Project in space group P2_1/c.", "Another structure of this formula, a measured one (COD 9014987) in space group Pnma, lies 17 meV per atom below the crystal."], "on_the_method": {"known_error": "Only two deep acceptors' levels were checked, which were 0.06 and 0.13 eV deeper than measured."}}, "run_times": {"this_property": ["Our DFT code, r²SCAN single point (24 atoms, 54 k-points): 16 s on 4 vCPUs (Intel Xeon).", "Our DFT code, HSE06 single point with band energies, 2 runs (24 atoms, 20 k-points): 56 s (bands at 1 k-point) and 1.8 min (bands at 2 k-points) on 16 vCPUs (Intel Xeon).", "Our DFT code, r²SCAN single point with band energies (24 atoms, 72 k-points, bands at 4 k-points): 12 s on 4 vCPUs (Intel Xeon).", "Our DFT code, r²SCAN DFPT Γ-point phonons, permittivity and Born charges with their ground state (24 atoms, 54 k-points, further k-points of its own for the field's response): 58 s on 16 vCPUs (AMD EPYC).", "pydefect, finite-size charge corrections, 20 runs: 2 to 4 s each on 4 vCPUs (Intel Xeon), summing to 47 s.", "Its runs, timed or not, include those on the perfect crystal, and the semilocal search for the defect's structures."]}}